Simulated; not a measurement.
{"formula": "La12Cu5In", "space_group": "Immm", "property": "Bader charges", "method": {"name": "r²SCAN, with Bader's analysis of the density", "program": "our DFT code", "known_error": "In our tests on over 100 crystals, our DFT code's and VASP's mean charges of an element differed by 0.01 e in the median, and by about 0.3 e at most, in perchlorates, where our DFT code's match a calculation with all the electrons."}, "notes": ["Sites are numbered by element in the order of the structure's list, and are given only where an element's atoms differ by 0.05 e or more.", "A Bader charge is not an oxidation state: in a salt it's usually smaller, and in an alloy it also counts how the atoms share the space.", "Our own script averages the atoms' charges, and gives any maximum of the density on a bond between two like atoms of a non-metal or metalloid to those atoms.", "Electrons between the atoms, as in an electride, count as an atom's unless the density has a maximum there."], "caution": "The crystal's structure or ground state is in some doubt; see the notes after the results.", "values": {"mean_charges_e": {"La": 0.75, "Cu": -1.43, "In": -1.89}, "charges_of_unlike_sites_e": {"La1": 0.57, "La2": 0.79, "La3": 0.9, "Cu1": -1.57, "Cu2": -1.38, "Cu3": -1.4}, "mean_basin_volumes_Å3": {"La": 30.5, "Cu": 25.8, "In": 45.1}}, "structure": {"cell": {"a": 9.473, "b": 10.221, "c": 11.167}, "sites": [["La", "8l", 0, 0.1869, 0.2154], ["La", "8m", 0.307, 0, 0.3246], ["La", "8n", 0.2922, 0.1813, 0], ["Cu", "2a", 0, 0, 0], ["Cu", "4g", 0, 0.3608, 0], ["Cu", "4j", 0.5, 0, 0.1158], ["In", "2c", 0.5, 0.5, 0]], "relaxed_in": "r²SCAN", "starting_structure": "a calculated one from the Alexandria database"}, "ground_state": {"method": "r²SCAN", "program": "our DFT code", "energy_above_hull_meV_per_atom": 29, "magnetic_order": "ferromagnetic", "kind_of_order_is_decided_in_this_method": false}, "notes_on_the_results": {"notes": ["The remaining notes are on the crystal's structure and ground state.", "DFT often gives a metal weak moments that the real one lacks, so this one's may not be real."]}, "run_times": {"this_property": ["Our DFT code, r²SCAN single point with Bader charges (18 atoms, 192 k-points, spin-polarised): 2.1 min on 16 vCPUs (Intel Xeon)."]}}